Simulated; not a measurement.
{"formula": "Sr2Pd4As3P", "space_group": "P-4m2", "property": "orbital make-up of the electronic states", "method": {"name": "r²SCAN, with Löwdin's projections of the states", "program": "our DFT code", "known_error": "In our tests on 61 crystals, our DFT code and VASP agreed within 0.05 eV on a centre and 1 point on a share nine times in ten, but another choice of orbitals often changes a share by 10 to 60% of itself, and typically moves a centre by 0.1 eV, or by 0.3 for an early metal's d and 0.7 for a metal's p."}, "notes": ["Our DFT code projects the states on free atoms' orbitals, made orthogonal by Löwdin's method, and our own script averages over energy, so counts and shares are approximate.", "A shell's centre is the mean energy of the middle 80% of its filled states, over all its element's atoms, and its marks are the means around their 10% and 90% points. Its count includes its share of the bonds, so a formally empty shell has one too.", "Energies are from the Fermi level, and states are counted down to −12 eV, or −17 for As 4s, As 4p and P 3p. A shell may have gaps between its marks, so its centre is a mean and needn't be a level. Weight in a distant band can pull a mark far out, and the centre too.", "Densities of states are of both spins, and are converged to about 5%, except beside narrow peaks and in dips. Those at the Fermi level are averaged over about 0.1 eV, so beside a steep edge they take in its tail.", "The rest of the states lies in shells that aren't named, such as most elements' outer s, or in no orbital, as between the atoms. Most metals' empty p shells aren't projected on, so their neighbours' counts and shares take in part of that weight.", "The empty d shell of Sr is projected on for the shares, and not for the counts.", "The d shell of Sr is wide enough to take in part of the neighbours' states, so its weight at the Fermi level can be too high."], "values": {"filled_shells": {"Pd 4d": {"electrons_per_atom": 9.3, "centre_eV": -3.42, "lower_mark_eV": -5.2, "upper_mark_eV": -1.5}, "As 4s": {"electrons_per_atom": 1.7, "centre_eV": -11.3, "lower_mark_eV": -12.3, "upper_mark_eV": -5.1}, "As 4p": {"electrons_per_atom": 3.8, "centre_eV": -3.5, "lower_mark_eV": -5.6, "upper_mark_eV": -0.5}, "P 3p": {"electrons_per_atom": 3.8, "centre_eV": -3.61, "lower_mark_eV": -6.1, "upper_mark_eV": -0.8}}, "states_at_the_fermi_level_per_eV_per_atom": 0.49, "mean_states_per_eV_per_atom_in_ranges_from_the_fermi_level": {"−1.5 to 0 eV": 0.56, "−0.3 to 0 eV": 0.57, "0 to 0.3 eV": 0.4, "0 to 1.5 eV": 0.35}, "shares_at_the_fermi_level_percent": {"As 4p": 37, "Pd 4d": 32, "Sr 4d": 14, "P 3p": 7, "As 4s": 2, "the rest": 8}, "states_at_the_fermi_level_per_eV_per_atom_of_its_element": {"Sr 4d": 0.34, "Pd 4d": 0.39, "As 4s": 0.038, "As 4p": 0.59, "P 3p": 0.35}}, "structure": {"cell": {"a": 4.429, "c": 9.977}, "sites": [["Sr", "2g", 0, 0.5, 0.255], ["Pd", "1a", 0, 0, 0], ["Pd", "1b", 0.5, 0.5, 0], ["Pd", "2g", 0, 0.5, 0.613], ["As", "1c", 0.5, 0.5, 0.5], ["As", "2g", 0, 0.5, 0.8671], ["P", "1d", 0, 0, 0.5]], "relaxed_in": "r²SCAN", "starting_structure": "a calculated one from the Alexandria database"}, "ground_state": {"method": "r²SCAN", "program": "our DFT code", "energy_above_hull_meV_per_atom": 30, "magnetic_order": "none"}, "notes_on_the_results": {"notes": ["Within 1.5 eV of the Fermi level the density of states, per eV and atom and averaged over about 0.1 eV, is highest (0.69) at −0.80 eV. Within 1.5 eV of the Fermi level it is lowest (0.26) at the upper end of that range."]}, "run_times": {"this_property": ["Our DFT code, r²SCAN single point with density of states, 2 runs (10 atoms, 256 k-points, 1,575-point k-mesh for the density of states): 28 to 34 s each on 16 vCPUs (AMD EPYC).", "Of these, the runs added for the analysis of the shells (methods run: r²SCAN) used 9.1 vCPU-minutes.", "Of these, the runs added for the analysis of the Fermi level (methods run: r²SCAN) used 7.5 vCPU-minutes.", "A calculation may also rest on runs that weren't added for it."]}}